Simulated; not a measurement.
{"material": "amorphous Al₀.₅Hf₀.₅O₁.₀₇N₀.₄₆ on 4H-SiC", "family": "amorphous insulators on GaN and silicon carbide", "design": {"channel": "4H-SiC", "host": "Hf", "guest": "Al", "share": 0.5, "nitrogen": 0.3}, "what": "one cell of amorphous Al₀.₅Hf₀.₅O₁.₀₇N₀.₄₆", "formula": "Al22Hf22N20O47", "method": "Quenched from the melt with the learned potential PET-MAD, which also gave the vibrations, and relaxed with its cell in r²SCAN (our DFT code). The gap with vibrations is from one snapshot, so its difference from the gap at rest is noisy. A gap is at Γ. It passes over one filled level for every 20 anions, and up to as many empty ones that are spread over fewer than ten atoms. The optical permittivity is from r²SCAN in VASP.", "check_against_measurements": {"summary": "Barriers for holes were compared with 18 photoemission values from three groups, mostly of simple oxides on GaN. A change of insulator within one group's values was 0.63 eV off, against 1.03 eV for predicting no change, but among the metal oxides alone it was hardly better than predicting no change. Barriers for electrons failed the same check (1.6 eV off, no better than no change), and oxynitrides, the interface's own dipole and the other properties are unchecked.", "properties": {"barrier for holes": {"bar": "missed, with an error in a change of 0.63 eV, where 0.5 was allowed and predicting no change gives 1.03", "least_change_taken_as_resolved": "0.65 eV"}}, "failed": {"barrier for electrons": "an error in a change of 1.63 eV, against a bar of 0.50 and 1.60 for predicting no change"}}, "known_limit": "Against 12 measured cases on GaN and SiC, ten of this method's conduction edges were within about 0.8 eV, as often high as low. MgO's was about 3 eV too low, and that of an oxide of Al and Ti 1.5 eV too high. So a change in the barrier for electrons between insulators was no better than predicting none.", "caveats": ["By our own rule, a cell is partly crystallised if its cations' strongest Bragg peak is over half a perfect crystal's. Glassy ones have 0.15 to 0.4 of it, and some lie between.", "The hybrid's gaps of these glasses can miss those of real films by about 2 eV either way. Silica's is 9.9 eV against a measured 8.9 (Afanas'ev and Stesmans, 2000), and MgO's barriers on GaN are 2.3 eV for holes and 0.1 for electrons, against a measured 1.2 and 2.8 (Supardan and colleagues, 2019)."], "quench_ps": 13.8, "partly_crystallised": false, "density_g_cm3": 6.838, "optical_permittivity_zz": 4.149, "gap_ev": {"r2scan": 3.524, "hse06": 4.421, "dielectric_dependent_pbe0": 5.084, "dielectric_dependent_pbe0_with_vibrations": 4.838}, "cations": {"Al": {"anions_around": 4.455, "median_bond_angstrom": 1.835}, "Hf": {"anions_around": 5.864, "median_bond_angstrom": 2.127}}, "largest_force_left_ev_angstrom": 0.051, "structure_from_learned_potential": {"lattice_angstrom": [[11.033, 0.0, 0.0], [0.0, 11.033, 0.0], [0.0, 0.0, 11.033]], "sites_fractional": [["O", 0.2869, 0.3502, 0.2417], ["O", 0.1349, 0.9326, 0.5747], ["O", 0.1065, 0.64, 0.6306], ["Al", 0.1898, 0.3124, 0.3601], ["N", 0.5944, 0.196, 0.8498], ["Hf", 0.6121, 0.1132, 0.6751], ["Al", 0.1596, 0.442, 0.8455], ["O", 0.0257, 0.7561, 0.4066], ["Hf", 0.2164, 0.0186, 0.1734], ["Hf", 0.6255, 0.3848, 0.8546], ["O", 0.6592, 0.1161, 0.115], ["O", 0.3747, 0.9735, 0.4755], ["N", 0.4388, 0.1898, 0.6467], ["N", 0.1547, 0.1743, 0.0795], ["O", 0.3695, 0.5552, 0.5953], ["Hf", 0.7816, 0.4082, 0.6139], ["Al", 0.7742, 0.7209, 0.6213], ["Hf", 0.4033, 0.2058, 0.8547], ["O", 0.2409, 0.1068, 0.8202], ["Hf", 0.1178, 0.8298, 0.9393], ["O", 0.9805, 0.7385, 0.8542], ["Al", 0.2418, 0.3173, 0.0922], ["Al", 0.012, 0.1628, 0.1637], ["Al", 0.0847, 0.56, 0.1228], ["O", 0.551, 0.345, 0.2211], ["N", 0.7198, 0.3637, 0.0304], ["O", 0.2225, 0.3711, 0.7117], ["O", 0.5421, 0.1495, 0.3511], ["Al", 0.4032, 0.6456, 0.4568], ["O", 0.0519, 0.1229, 0.6694], ["N", 0.5766, 0.8314, 0.0873], ["O", 0.3436, 0.11, 0.2612], ["Al", 0.2408, 0.8893, 0.4567], ["O", 0.806, 0.3612, 0.7917], ["N", 0.9287, 0.2952, 0.5461], ["O", 0.5271, 0.5566, 0.3845], ["Hf", 0.8504, 0.655, 0.139], ["N", 0.6083, 0.42, 0.661], ["Al", 0.7615, 0.2435, 0.1307], ["N", 0.1121, 0.4185, 0.4617], ["O", 0.8006, 0.2407, 0.2887], ["Al", 0.6137, 0.4641, 0.1169], ["N", 0.2501, 0.9162, 0.0339], ["N", 0.7036, 0.7752, 0.7633], ["O", 0.0728, 0.2929, 0.8874], ["Hf", 0.1123, 0.2861, 0.6022], ["Al", 0.029, 0.8406, 0.2535], ["Al", 0.0047, 0.8503, 0.5334], ["Al", 0.4201, 0.4414, 0.3037], ["N", 0.0324, 0.9841, 0.8771], ["O", 0.3689, 0.7125, 0.0724], ["O", 0.9003, 0.9615, 0.4712], ["Hf", 0.7354, 0.9218, 0.1338], ["O", 0.3063, 0.5656, 0.3451], ["Al", 0.1122, 0.1381, 0.9196], ["Hf", 0.3974, 0.5681, 0.9511], ["O", 0.2474, 0.5863, 0.8369], ["N", 0.7155, 0.1788, 0.5376], ["O", 0.5891, 0.9499, 0.5961], ["Hf", 0.9084, 0.3771, 0.9449], ["O", 0.9123, 0.8068, 0.6524], ["O", 0.401, 0.3468, 0.446], ["O", 0.0114, 0.494, 0.8182], ["O", 0.0355, 0.5431, 0.2794], ["Hf", 0.8832, 0.1093, 0.5849], ["Al", 0.614, 0.0648, 0.9458], ["O", 0.2197, 0.8494, 0.7828], ["O", 0.4515, 0.52, 0.1462], ["N", 0.6835, 0.6006, 0.2061], ["O", 0.7989, 0.0367, 0.7262], ["O", 0.4643, 0.7656, 0.6074], ["Hf", 0.4833, 0.1817, 0.1696], ["O", 0.5351, 0.9625, 0.8308], ["Al", 0.5012, 0.8707, 0.4885], ["Hf", 0.4186, 0.8749, 0.9779], ["O", 0.2119, 0.1945, 0.4711], ["O", 0.7893, 0.4786, 0.4295], ["Hf", 0.1432, 0.6056, 0.4369], ["O", 0.3823, 0.2706, 0.0359], ["O", 0.9041, 0.2153, 0.0623], ["O", 0.0504, 0.2597, 0.2859], ["Hf", 0.4288, 0.3917, 0.6399], ["Hf", 0.6387, 0.7146, 0.9268], ["O", 0.7554, 0.9846, 0.9589], ["N", 0.4578, 0.7346, 0.8507], ["Al", 0.7924, 0.8654, 0.3862], ["N", 0.2662, 0.7365, 0.4984], ["Hf", 0.3981, 0.1602, 0.4657], ["O", 0.4721, 0.7804, 0.3588], ["O", 0.4626, 0.0609, 0.0164], ["O", 0.021, 0.0033, 0.1898], ["O", 0.8472, 0.5793, 0.6547], ["O", 0.0676, 0.7314, 0.1197], ["Al", 0.5505, 0.837, 0.7251], ["Al", 0.6981, 0.1445, 0.3753], ["Hf", 0.9407, 0.382, 0.3768], ["Al", 0.984, 0.6265, 0.735], ["O", 0.1779, 0.8993, 0.3103], ["Al", 0.6861, 0.5959, 0.3815], ["N", 0.859, 0.8191, 0.2386], ["Hf", 0.8582, 0.8901, 0.8303], ["O", 0.7113, 0.9885, 0.3178], ["N", 0.7175, 0.7403, 0.4673], ["O", 0.8018, 0.7693, 0.0069], ["Hf", 0.2884, 0.699, 0.6853], ["Al", 0.147, 0.9965, 0.7319], ["O", 0.1965, 0.4644, 0.0328], ["N", 0.9392, 0.5141, 0.0607], ["Hf", 0.5016, 0.6931, 0.2015], ["N", 0.5888, 0.5461, 0.9559], ["N", 0.4266, 0.3902, 0.8364]]}, "structure_after_r2scan": {"lattice_angstrom": [[11.347, -0.159, 0.053], [-0.159, 10.977, -0.249], [0.053, -0.249, 10.834]], "sites_fractional": [["O", 0.2852, 0.3484, 0.2478], ["O", 0.1292, 0.9348, 0.5706], ["O", 0.1106, 0.637, 0.633], ["Al", 0.1835, 0.3122, 0.362], ["N", 0.5848, 0.1955, 0.8556], ["Hf", 0.6102, 0.1172, 0.6749], ["Al", 0.1575, 0.444, 0.855], ["O", 0.0311, 0.7544, 0.4024], ["Hf", 0.2137, 0.0194, 0.1716], ["Hf", 0.6278, 0.3855, 0.8588], ["O", 0.659, 0.1169, 0.1177], ["O", 0.3629, 0.9795, 0.4811], ["N", 0.4434, 0.1929, 0.6451], ["N", 0.153, 0.1731, 0.078], ["O", 0.3716, 0.5574, 0.6002], ["Hf", 0.7749, 0.3997, 0.6087], ["Al", 0.7841, 0.7154, 0.6172], ["Hf", 0.3997, 0.2109, 0.8479], ["O", 0.2368, 0.1102, 0.8144], ["Hf", 0.1148, 0.8311, 0.9317], ["O", 0.9777, 0.7352, 0.851], ["Al", 0.2443, 0.3152, 0.0947], ["Al", 0.0113, 0.1582, 0.1595], ["Al", 0.0807, 0.5577, 0.1222], ["O", 0.5478, 0.3464, 0.2231], ["N", 0.7207, 0.3623, 0.0323], ["O", 0.2277, 0.3691, 0.7239], ["O", 0.5416, 0.1453, 0.3543], ["Al", 0.4065, 0.6505, 0.4627], ["O", 0.0465, 0.1253, 0.6677], ["N", 0.5826, 0.8287, 0.0875], ["O", 0.3421, 0.1113, 0.2624], ["Al", 0.2343, 0.8873, 0.4561], ["O", 0.8007, 0.3595, 0.7895], ["N", 0.9304, 0.2989, 0.5475], ["O", 0.5292, 0.5639, 0.3854], ["Hf", 0.8453, 0.6573, 0.1266], ["N", 0.6092, 0.4293, 0.6673], ["Al", 0.7626, 0.2439, 0.132], ["N", 0.1125, 0.4206, 0.4696], ["O", 0.7978, 0.2429, 0.2923], ["Al", 0.614, 0.4622, 0.1201], ["N", 0.2507, 0.9087, 0.0321], ["N", 0.7045, 0.7758, 0.7546], ["O", 0.0659, 0.2896, 0.8864], ["Hf", 0.1091, 0.2942, 0.6104], ["Al", 0.0283, 0.8386, 0.2505], ["Al", 0.9995, 0.8554, 0.5268], ["Al", 0.4201, 0.4432, 0.3052], ["N", 0.0324, 0.984, 0.873], ["O", 0.3773, 0.7129, 0.0821], ["O", 0.9014, 0.9649, 0.4677], ["Hf", 0.7361, 0.9238, 0.1318], ["O", 0.3119, 0.563, 0.3522], ["Al", 0.1102, 0.1404, 0.9159], ["Hf", 0.4009, 0.5657, 0.9506], ["O", 0.2434, 0.5923, 0.8486], ["N", 0.7177, 0.1903, 0.5439], ["O", 0.5881, 0.9527, 0.5878], ["Hf", 0.9066, 0.3699, 0.9416], ["O", 0.9125, 0.8147, 0.6498], ["O", 0.4111, 0.3497, 0.448], ["O", 0.0146, 0.4841, 0.8114], ["O", 0.0486, 0.5314, 0.2797], ["Hf", 0.8828, 0.1144, 0.5866], ["Al", 0.6107, 0.0624, 0.9469], ["O", 0.2162, 0.8532, 0.7768], ["O", 0.4533, 0.5165, 0.1463], ["N", 0.6877, 0.5994, 0.2061], ["O", 0.7982, 0.0407, 0.7264], ["O", 0.4632, 0.7684, 0.6031], ["Hf", 0.4837, 0.1789, 0.1721], ["O", 0.5379, 0.9567, 0.8291], ["Al", 0.482, 0.8825, 0.4906], ["Hf", 0.4186, 0.8682, 0.9835], ["O", 0.2123, 0.2034, 0.4757], ["O", 0.7875, 0.4716, 0.4273], ["Hf", 0.1483, 0.6047, 0.4368], ["O", 0.3792, 0.2607, 0.0375], ["O", 0.903, 0.2136, 0.0647], ["O", 0.0469, 0.2546, 0.2895], ["Hf", 0.4366, 0.399, 0.6405], ["Hf", 0.6352, 0.7168, 0.9188], ["O", 0.7502, 0.9858, 0.9552], ["N", 0.4574, 0.7264, 0.8486], ["Al", 0.7914, 0.8657, 0.3842], ["N", 0.2694, 0.7399, 0.5029], ["Hf", 0.3925, 0.1655, 0.4624], ["O", 0.4729, 0.7872, 0.3585], ["O", 0.4681, 0.0482, 0.0279], ["O", 0.0248, 0.9993, 0.1839], ["O", 0.853, 0.5762, 0.6534], ["O", 0.0647, 0.7269, 0.1182], ["Al", 0.5594, 0.8365, 0.7152], ["Al", 0.695, 0.1479, 0.3775], ["Hf", 0.9433, 0.3819, 0.3792], ["Al", 0.9878, 0.6161, 0.7333], ["O", 0.1756, 0.9018, 0.3079], ["Al", 0.6897, 0.5901, 0.38], ["N", 0.8604, 0.8205, 0.2332], ["Hf", 0.8573, 0.8931, 0.8259], ["O", 0.7149, 0.9895, 0.3195], ["N", 0.7329, 0.734, 0.4628], ["O", 0.7975, 0.7707, 0.9975], ["Hf", 0.288, 0.6986, 0.6917], ["Al", 0.1422, 0.9986, 0.7264], ["O", 0.1939, 0.4584, 0.0341], ["N", 0.9384, 0.5122, 0.0581], ["Hf", 0.5106, 0.6922, 0.204], ["N", 0.5921, 0.5496, 0.9621], ["N", 0.4302, 0.3942, 0.8411]]}, "run_times": ["r²SCAN and HSE06 on the channel's crystal in our DFT code (8 atoms): 8 s on 16 vCPUs (Intel Xeon).", "melt, quench and vibrations of the glass with PET-MAD, 6 runs (111 atoms): 2,237 to 5,123 s each on 4 vCPUs (AMD EPYC).", "r²SCAN relaxation of the glass in our DFT code, 6 runs (111 atoms): 168 to 415 s each on 16 vCPUs (AMD EPYC, Intel Xeon).", "levels of the glass in our DFT code, once with HSE06 and twice with dielectric-dependent PBE0, 6 runs (111 atoms): 306 to 1,129 s each on 16 vCPUs (AMD EPYC, Intel Xeon).", "melt and quench of the insulator on the channel with PET-MAD, 10 runs (284 atoms): 829 to 1,702 s each on 16 vCPUs (AMD EPYC, Intel Xeon).", "r²SCAN relaxation of the stack in our DFT code, 10 runs (380 atoms): 217 to 517 s each on 16 vCPUs (Intel Xeon)."]}